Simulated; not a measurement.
{"formula": "YbCoC2", "space_group": "Amm2", "property": "magnetic ground state among collinear orders", "method": {"name": "r²SCAN", "program": "dft", "known_error": "On compounds of Ce, Yb and the actinides in our tests, it told rightly whether a magnet has a net moment or is an antiferromagnet in 29 of 41, and gave moments to 30 of 43 that have no magnetic order."}, "notes": ["The moments are spins alone, and a site's is that within a sphere whose radius is about 0.4 of its atom's shortest bond.", "The values with spin–orbit coupling rest on a further run, with no atom moved and the spins started along c. All the others leave it out.", "Moments that are too large can reverse the polarisation's sign, as they do in iron.", "r²SCAN binds trivalent Yb too weakly, by about 0.6 eV for each Yb atom beyond its usual error, and divalent YbCl₂ by 0.4, in our tests against measurement. It also puts Yb's filled 4f levels too high, which narrows the gap of a compound of divalent Yb or closes it.", "In our tests r²SCAN made most magnetic metals' net moments too large, a few by over half. A weak moment can be several times too large, and even a large one may not be real."], "caution": "Some of these results are doubtful; see the notes after them.", "structure": {"cell": {"a": 3.562, "b": 4.468, "c": 5.877}, "sites": [["Yb", "2a", 0, 0, 0], ["Co", "2b", 0.5, 0, 0.387], ["C", "4e", 0.5, 0.1539, 0.6978]], "relaxed_in": "r²SCAN", "starting_structure": "a calculated one from the Materials Project"}, "values": {"magnetic_order": "ferromagnetic", "kind_of_order_is_decided_in_this_method": true, "net_moment_μB_per_formula_unit": 0.92, "magnetisation_T": 0.23, "site_moments_μB": {"Yb": 0.45, "Co": 0.5}, "spin_polarisation_at_fermi_level_percent": -39, "with_spin_orbit": {"sizes_of_spin_moments_μB": {"Yb": 0.38, "Co": 0.46}, "net_spin_moment_μB_per_formula_unit": 0.81}, "without_it_on_the_same_k_points": {"sizes_of_spin_moments_μB": {"Yb": 0.45, "Co": 0.5}, "net_spin_moment_μB_per_formula_unit": 0.92}, "list_of_orders": [{"order": "parallel spins", "energy_meV_per_magnetic_atom": 0}, {"order": "spins opposed in none of the Co–Co pairs at 3.56 Å, half at 3.69 Å, none of the Yb–Yb pairs at 3.56 Å and half at 3.69 Å (0.4 μB on Co)", "energy_meV_per_magnetic_atom": 6.2}, {"order": "spins opposed in all of the Co–Co pairs at 3.56 Å, none at 3.69 Å, all of the Yb–Yb pairs at 3.56 Å and none at 3.69 Å (0.3 μB on Co)", "energy_meV_per_magnetic_atom": 7.1}]}, "measured": ["The measured magnetic order of its Yb atoms is antiferromagnetic, at 1.3 K, by neutron diffraction, on a powder (Salamatin et al., arXiv:2003.11601, 2020).", "The measured ordered moment of its Yb atoms is 1.32 μB, the amplitude of a sine-wave modulation, at 1.3 K, by neutron diffraction, on a powder (Salamatin et al., arXiv:2003.11601, 2020). In Yb the orbital moment adds to the spin and is the larger, so the measured moment can't be compared with a calculated spin, and any nearness of the two is chance.", "A real order can be non-collinear, or repeat over a longer distance than any of the few arrangements that are calculated.", "An ordered moment that is measured by neutrons includes the orbital part, and in an antiferromagnet is lowered by zero-point fluctuations of the spins, while a calculated one is the spin within a sphere."], "ground_state": {"method": "r²SCAN", "program": "dft", "energy_above_hull_meV_per_atom": 0}, "notes_on_the_results": {"notes": ["By their coarse meshes of k-points, the list's energies can be several meV off.", "The polarisation is averaged over about 0.1 eV, and is negative since it favours the minority spin.", "This is the lowest state found from 11 collinear starts. The list's distances and energies, per Yb or Co atom, are from rougher runs with fewer k-points, on the structure relaxed from parallel spins. With the two compared states relaxed and with the full k-points, the best other state lies 6.1 meV per Yb or Co atom higher. The list leaves out further states, from +8.7 up.", "Spin–orbit coupling takes the ground state's density of states at the Fermi level from 0.44 to 0.57 per eV per atom."]}}